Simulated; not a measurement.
{"formula": "GaSI", "space_group": "Pca2_1", "property": "spin–orbit splittings at the band edges", "method": {"name": "r²SCAN with spin–orbit coupling", "program": "dft", "known_error": "In our tests on 11 semiconductors with no atom heavier than tellurium, r²SCAN's split-off energies were typically 5% under the measured ones (in Carrier and Wei, arXiv:cond-mat/0403409), while its gaps are usually too narrow, and its spin splittings have had only one test against measurement (Sakano et al., arXiv:1205.3005)."}, "notes": ["The bands, and so the gap, were made self-consistent with spin–orbit coupling, with no atom moved.", "Coordinates of k are in the reciprocal axes of the conventional cell.", "The remaining notes are on the crystal's structure and ground state.", "The gap in r²SCAN+rVV10 is typically 20 to 30% too narrow, by our tests.", "With spin–orbit coupling a gap in r²SCAN+rVV10 is usually too narrow, so it needn't be nearer the real one than the gap without."], "caution": "The crystal's structure or ground state is in some doubt; see the notes after the results.", "structure": {"cell": {"a": 6.447, "b": 9.297, "c": 6.065}, "sites": [["Ga", "4a", 0.0875, 0.1106, 0], ["S", "4a", 0.0706, 0.0974, 0.3824], ["I", "4a", 0.0307, 0.6482, 0.3782]], "relaxed_in": "r²SCAN+rVV10", "starting_structure": "a calculated one, made by putting other elements into a structure from the Materials Project or the Crystallography Open Database and relaxing it with the learned potential PET-OMat"}, "values": {"r²SCAN_gap_without_the_coupling_eV": 2.66, "r²SCAN_gap_with_the_coupling_eV": 2.38, "valence_top_at": "near k = (0.04, 0, 0)", "conduction_bottom_at": "Γ", "valence_spin_splitting_meV": 25, "valence_spin_splitting_coefficient_α_eV_Å": 0.32, "conduction_spin_splitting_meV": 0, "conduction_spin_splitting_coefficient_α_eV_Å": 0.16}, "ground_state": {"method": "r²SCAN+rVV10", "program": "dft", "energy_above_hull_meV_per_atom": 0, "magnetic_order": "none"}, "notes_on_the_results": {"notes": ["Without the coupling, neither edge is a threefold level that lies clear of the other bands, so no split-off energy is given.", "Spins at the valence edge: the band's two branches lie 25 meV apart. The edge lies 0.041 Å⁻¹ from Γ, where time reversal makes them meet, and 3.2 meV higher than the band there. Near Γ they part by 2αk, with a linear coefficient α of 0.32 eV Å along [1 0 0] and next to nothing across it. The spins keep mostly to one axis, along [0 1 0]. Their component along it makes up 100% of their squared length, with each direction of k weighted by its splitting squared. Rashba's pattern makes up 50% of the spins' squared length, with the same weights.", "Spins at the conduction edge: the band's two branches lie within 1 meV of each other. Near Γ they part by 2αk, with a linear coefficient α of 0.16 eV Å along [0 1 0], 0.12 along [1 0 0], and next to nothing at right angles to both. The spins circle round the point at right angles to k, in Rashba's pattern. Their component along any one axis makes up at most 65% of their squared length, with each direction of k weighted by its splitting squared. Rashba's pattern makes up 98% of the spins' squared length, with the same weights.", "The remaining notes are on the crystal's structure and ground state.", "Learned potentials relaxed some other structures of this formula and put them higher, and DFT didn't calculate them, so one may still be lower."]}, "run_times": {"this_property": ["r²SCAN single point, 2 runs (12 atoms): 20 s (24 k-points) and 23 s (96 k-points) on 4 vCPUs (Intel Xeon).", "r²SCAN single point with band energies (12 atoms, 24 k-points, bands at 66 k-points): 10 s on 16 vCPUs (AMD EPYC).", "r²SCAN single point with band energies (12 atoms, 24 k-points, bands at 4 k-points): 9 s on 4 vCPUs (Intel Xeon).", "r²SCAN+SOC single point with band energies (12 atoms, 24 k-points, with a search for the band edges over many further k-points): 47 s on 16 vCPUs (AMD EPYC).", "Together these used 19 vCPU-minutes."]}}